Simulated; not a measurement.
{"formula": "Ni15PdAl4", "space_group": "P4/mmm", "property": "plasma frequency and Fermi velocity", "method": {"name": "r²SCAN", "program": "The DFT code and BoltzTraP2 26.3.1", "known_error": "In our tests on 28 metals, its plasma frequencies missed the measured ones by 13% in the median and were mostly too high, most of all in the magnets Fe and FeSn, at 1.7 and 2.6 times the measured."}, "notes": ["BoltzTraP2 interpolated the bands from 1520 irreducible k-points. The sums over the Fermi surface are at 300 K, without spin–orbit coupling. The plasma frequency is Drude's, unscreened. All electrons are taken to have one mean free path λ, which isn't calculated. Correlations that make electrons heavier are left out.", "These are the figures of the magnetic order that is given, and can change much with that order.", "The remaining notes are on the crystal's structure and ground state.", "r²SCAN can give a metal moments that are too large, or that the real one lacks, and can choose the wrong order."], "structure": {"cell": {"a": 3.547, "c": 17.68}, "sites": [["Ni", "1a", 0, 0, 0], ["Ni", "2e", 0, 0.5, 0.5], ["Ni", "2g", 0, 0, 0.2028], ["Ni", "2g", 0, 0, 0.4009], ["Ni", "4i", 0, 0.5, 0.1043], ["Ni", "4i", 0, 0.5, 0.3019], ["Pd", "1c", 0.5, 0.5, 0], ["Al", "2h", 0.5, 0.5, 0.2035], ["Al", "2h", 0.5, 0.5, 0.4013]], "relaxed_in": "r²SCAN", "starting_structure": "a calculated one from the Alexandria database"}, "values": {"plasma_frequency_eV": 3.44, "rms_fermi_velocity_1e5_m_per_s": 2.94, "resistivity_times_mean_free_path_1e-16_ohm_m2": 14.3, "lowest_plasma_frequency_eV": 2.79, "highest_plasma_frequency_eV": 3.72, "resistivity_times_mean_free_path_along_best_axis_1e-16_ohm_m2": 12.3, "resistivity_times_mean_free_path_along_worst_axis_1e-16_ohm_m2": 21.5, "spin_polarisation_of_current_percent": 19}, "ground_state": {"method": "r²SCAN", "program": "dft", "energy_above_hull_meV_per_atom": 39, "magnetic_order": "ferromagnetic"}, "notes_on_the_results": {"notes": ["The plasma frequency is 3.72 eV in the ab plane and 2.79 along c, with a root mean square of 3.44.", "The resistivity times λ is 12.3 × 10⁻¹⁶ Ω m² in the ab plane and 21.5 along c, with a harmonic mean of 14.3.", "The mean plasma frequency is 2.65 eV for the majority spin and 2.18 eV for the minority spin, which add in squares. In these sums the two spins have 0.15 and 0.43 states per eV and atom, with root-mean-square velocities of 4.44 and 2.17 × 10⁵ m/s. With one relaxation time, the current's spin polarisation is 19%, in favour of the majority spin."]}, "run_times": {"this_property": ["r²SCAN single point with band energies, 22 runs (20 atoms, 1,014 k-points, spin-polarised): from 49 s to 3.2 min (both of those: bands at 217 k-points) on 16 vCPUs, summing to 31 min.", "BoltzTraP2, band interpolation and Boltzmann transport, 5 runs (20 atoms): from 7 s (34 bands, 255 irreducible k-points) to 34 s (35 bands, 1,520 irreducible k-points) on 4 vCPUs (AMD EPYC), summing to 73 s.", "Together these used 8.3 vCPU-hours."]}}